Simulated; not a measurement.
{"formula": "Y2AuTe", "space_group": "Cmcm", "property": "optical response and colour of a metal", "method": {"name": "r²SCAN+rVV10", "program": "dft", "known_error": "In our tests on 21 metals, its reflectance near 633 nm missed the measured one by 4 percentage points in the median, but by 19 to 28 in copper, TiN and AuAl₂, and in an earlier test by 38 in VN."}, "notes": ["The spectrum is that of independent particles, without local fields or spin–orbit coupling. The free electrons' damping isn't calculated, but taken as 0.1 eV. The transitions between bands are smeared by 0.1 eV, and their lifetimes, which would smooth peaks and dips, are left out.", "A reflectance is a flat surface's at normal incidence, and the colour is that of its mirror reflection in daylight. They and ε are means over polarisations. The film is free-standing and has that mean ε, and the sunlight is AM1.5G. The sphere is far smaller than the wavelength, and a value for a range is a mean over photon energy.", "r²SCAN+rVV10 puts the filled d bands of Au too high, so any transitions from them begin too low, in a true metal by some tenths of an eV.", "The lowest plasmon is taken as the first energy at which ε₁ rises through zero with an ε₂ under 2, or under 5 if that zero is sharp. The strongest peak of energy loss can lie far higher. Over 8 eV ε₁ often grazes zero, so the plasmon can be many eV wide, and another zero could have counted. Its energy hasn't been tested against measurement."], "structure": {"cell": {"a": 4.046, "b": 23.439, "c": 4.452}, "sites": [["Y", "4c", 0, 0.0598, 0.25], ["Y", "4c", 0, 0.3324, 0.25], ["Au", "4c", 0, 0.457, 0.25], ["Te", "4c", 0, 0.1944, 0.25]], "relaxed_in": "r²SCAN+rVV10", "starting_structure": "a calculated one from the Alexandria database"}, "values": {"unscreened_plasma_energy_of_free_electrons_eV": 2.79, "least_unscreened_plasma_energy_over_polarisations_eV": 1.34, "polarisation_of_plasmon_and_onset": "along a", "lowest_plasmon_eV": 14.18, "interband_onset_eV": null, "reflectance_percent": {"450 nm": 28, "550 nm": 34, "633 nm": 43, "650 nm": 44}, "permittivity_at_633_nm": {"ε1": -0.36, "ε2": 9.6}, "interband_ε2": {"0.5 eV": 56, "0.75 eV": 28, "1 eV": 21, "1.25 eV": 15, "1.5 eV": 13, "2 eV": 9.1, "3 eV": 5.8, "5 eV": 8.6}, "plasmonic_quality_−ε1/ε2_at_633_nm": 0.04, "colour_CIELAB": {"L*": 66, "a*": 6, "b*": 11, "C*": 13}, "sunlight_absorbed_by_an_opaque_piece_percent": 53, "daylight_through_a_10_nm_film_percent": 50, "width_of_hyperbolic_range_eV": 0.0, "absorption_of_a_small_sphere_in_water_um2_per_um3": {"400 to 700 nm": 23, "700 to 1350 nm": 9.6}, "mean_interband_ε2_from_800_to_2500_nm": 23}, "ground_state": {"method": "r²SCAN+rVV10", "program": "dft", "energy_above_hull_meV_per_atom": 25, "magnetic_order": "none"}, "notes_on_the_results": {"notes": ["The free electrons' plasma energy is 2.79 eV (4.0 along a, 1.3 along b and 2.3 along c). The plasmon is given for light polarised along a, where the crystal conducts best. That polarisation's ε₁ first rises through zero at 2.21 eV, but with an ε₂ of 6.1 that is too damped to count as a plasmon. The lowest zero that is sharp, or has little loss, is the plasmon at 14.18 eV.", "Up to 8 eV, the mean ε₂ of the transitions between bands has a local peak of 9.0 at 6.0 eV. For light polarised along a, the ε₂ of the transitions between bands is already over 1 at 0.3 eV, the lowest energy that is looked at, so no onset is given. A clear window, in which it stays under 1 just above the plasmon, is looked for only where the plasmon lies under 5 eV.", "At 633 nm, by axis, ε is −1.4 + 6.2i along a, 2.0 + 11i along b and −1.6 + 11i along c. Depending on the polarisation, it reflects 40% along a, 42% along b and 47% along c, a contrast of 7 points.", "Between 0.5 and 5 eV, a small sphere of it in water absorbs with its most prominent peak at 2.20 eV, where its cross-section for each volume is 27 μm² per μm³ and ε is −0.73 + 5.6i for the polarisation that absorbs most. By 5 eV that cross-section has risen further, to 42. The sphere's plasmon needs ε₁ near −3.5 and a small ε₂.", "From 0.3 eV, the lowest energy that is looked at, to 2.25 eV, ε₁ is negative for one polarisation and positive for another, and that is the widest of several such stretches. But to count as hyperbolic it has to be larger in size than ε₂ in both, and no such range is 0.05 eV wide. Within that stretch it comes nearest at 0.32 eV, where ε is −114 + 92i along a, 26 + 61i along b and −8.6 + 110i along c."]}, "run_times": {"this_property": ["r²SCAN+rVV10 single point with independent-particle optics (8 atoms, 384 k-points, 192-point k-mesh for the optics, 137 bands, k·p interpolation between the k-points): 1.9 min on 4 vCPUs (AMD EPYC)."]}}